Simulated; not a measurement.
{"title": "Hydrogen abstraction by a radical, on AlN(10-10), with one NH₂ on each top Al and one H on each top N: first AlEt₃ monomer binds at N–H and loses Et as C₂H₆; and in this step the radical H takes a hydrogen from the grafted group's Et", "sort": "hydrogen abstraction by a radical", "process": "Steps of this sort occur in a plasma's half-cycle of atomic layer deposition. These molecules and this surface are one of many combinations that were calculated for comparison, and need not be a working process.", "equation": "N–AlEt₂* + H → N–AlEt(CH₂CH₂)* + H₂", "notation": "A star marks what is bound to the surface. The atoms before a grafted atom count the surface's hydrogens that its ligands have taken, and it may be bonded to more. Et is ethyl.", "surface": "AlN(10-10), with one NH₂ on each top Al and one H on each top N, carrying the product of N–H* + AlEt₃ → N–AlEt₂* + C₂H₆. Its Al atom is bonded to one N and one NH₂ of the face's own", "molecules": ["AlEt₃, triethylaluminium", "H, hydrogen atom"], "series": [{"series": "on several surfaces: first AlEt₃ monomer binds at X–H and loses Et as C₂H₆; and in this step the radical H takes a hydrogen from the grafted group's Et", "what_changes": "the surface", "here": "AlN(10-10), with one NH₂ on each top Al and one H on each top N"}, {"series": "on AlN(10-10), with one NH₂ on each top Al and one H on each top N: first AlL₃ binds at N–H and loses L as HL; and in this step the radical H takes a hydrogen from the grafted group's L", "what_changes": "the ligand L", "here": "Et"}, {"series": "on AlN(10-10), with one NH₂ on each top Al and one H on each top N: first AlEt₃ monomer binds at N–H and loses Et as C₂H₆; and in this step the radical R takes a hydrogen from the grafted group's Et", "what_changes": "the radical R", "here": "H"}], "method": {"slab": "The slab was cut from the bulk crystal, with 4 bilayers and the same ending on its back. That and the lowest 2 bilayers are held. The best arrangements from annealing with the learned potential PET-MAD-S were at most 0.01 eV lower in DFT. The cell has r²SCAN+rVV10's own lattice constants. For this record DFT relaxed all but the 72 held atoms of the slab's 158 (Al₄₉C₄H₄₅N₆₀), in a periodic cell of 10.56 by 9.95 Å at 118° (0.93 nm²) that is 30 Å high. Any DFT that went into making the slab beforehand, as for its lattice constants, was done in our DFT code, another plane-wave PAW code.", "dft": "Plane-wave PAW DFT in VASP 6.6.1, with a cutoff of 500 eV, the Γ point alone, Gaussian smearing of 0.01 eV and a dipole correction. Each gas is one molecule in a box, at the same cutoff. The PAW datasets are VASP's Al, C_GW_new, H_GW and N_GW_new, whose projectors are applied in real space on slabs. Structures were converged on r²SCAN+rVV10's own forces, to 0.03 eV/Å unless a doubt says otherwise, by our optimiser, in which a learned potential only chooses the next point. Each energy is then a single point from a fresh start, with its total moment held at a whole number. Where a closed shell on a slab had orbitals that polarise easily, or a narrow gap, a start with opposed moments was tried too, and a triplet if that won, if the gap was narrow or, in r²SCAN+rVV10, if one atom had filled and empty levels close together. A molecule with a small gap was tried at other total moments. Other methods began from r²SCAN+rVV10's moments, and on a slab kept an open shell's total. The lowest state is given, and that search can miss a lower one. The values in HSE06-D3(BJ), rev-vdW-DF2 and RPBE are such single points on r²SCAN+rVV10's structures, and not those methods' own minima or saddles. RPBE has no dispersion term, so can put a state that dispersion binds, as it does a large adsorbed molecule, far too high. Short launches in RPBE start each run, seed its spins, and print the charges of r²SCAN+rVV10's orbitals, which they then hold still. Their energies and forces, of which VASP can warn, aren't used.", "search": "The radical was set down by rule at the 2 most open sites, and the path was sought in DFT from there, with no wider search. Each saddle has a negative curvature in DFT, and was followed down on both sides. Another path, or another reaction altogether, may exist.", "zero_point_terms": "They are harmonic, from the vibrations of 8 atoms at and around the reacting bonds, with all the others held. Each is for r²SCAN+rVV10's own states, and needn't suit a method whose value is between others. DFT's are from central differences of 0.03 Å, which soften the turning of an X–H, so that a free H₂'s or HF's reads up to about 200i cm⁻¹. "}, "known_errors": ["This sort of step hasn't been checked against measurements. Where 17 of our saddles' energies from the gas were set against experiments, mostly for small molecules on silicon and metals, r²SCAN+rVV10 was off by 0.38 eV on average (70% of their mean size), and too low in 16. On the same structures the error was 0.30 eV (55%) in rev-vdW-DF2, 0.28 eV (51%) in RPBE. These checks, and any counts of repeated searches, are from calculations in our DFT code, another code. On our DFT code's structures for 81 cases, VASP's barriers and energies differed from that code's by a mean 0.016 eV in r²SCAN+rVV10 (1.4% of their mean size), by 0.009 eV or less in HSE06-D3(BJ) and RPBE (under 1%), and by 0.031 eV in rev-vdW-DF2 (3%). In the 38 quickest of 64 cases that were repeated whole, r²SCAN+rVV10's values differed by a median 0.013 eV (1%). But three of those searches ended with another path or site, and had values up to fourfold, or 1.5 eV, apart.", "In our DFT code, a finer k-mesh moved barriers and reaction energies by under 0.01 eV on average (under 1%), and by 0.17 eV at most.", "Energies are electronic ones, extrapolated to no smearing, with no zero-point, thermal or entropy terms and no spin–orbit coupling. They hold for this slab and coverage, and the slab's size wasn't varied for this case."], "reacting_bonds": {"site_and_mechanism": "from a CH₃ bonded to one C", "bonds_to_form": ["H159–H156"], "bonds_to_break": ["C152–H156"]}, "outcome": "One saddle was found on the path. The path's largest rise is from the path's end to the products apart.", "values": [{"quantity": "barrier", "definition": "The energy of the saddle less that of the path's start. That minimum lies above the reactants apart in HSE06-D3(BJ), so there the rise from the gas is larger.", "eV": {"r²SCAN+rVV10": 0.03, "HSE06-D3(BJ)": 0.08, "rev-vdW-DF2": -0.03, "RPBE": 0.0}, "agreement": "The slab's 3 methods with dispersion lie on both sides of zero, and span 0.11 eV.", "zero_point_term_to_add_eV": {"r²SCAN+rVV10": -0.08}}, {"quantity": "saddle's energy from the gas", "definition": "The energy of the saddle less that of the reactants apart. It's negative where the saddle lies below the gas's level.", "eV": {"r²SCAN+rVV10": -0.02, "HSE06-D3(BJ)": 0.14, "rev-vdW-DF2": -0.1, "RPBE": 0.07}, "agreement": "The slab's 3 methods with dispersion disagree on the sign, and span 0.24 eV.", "zero_point_term_to_add_eV": {"r²SCAN+rVV10": -0.07}}, {"quantity": "reverse barrier", "definition": "The energy of the saddle less that of the path's end.", "eV": {"r²SCAN+rVV10": 0.57, "HSE06-D3(BJ)": 0.55, "rev-vdW-DF2": 0.55, "RPBE": 0.55}, "agreement": "The slab's 3 methods with dispersion span 0.02 eV, or 4% of r²SCAN+rVV10's value.", "zero_point_term_to_add_eV": {"r²SCAN+rVV10": -0.01}}, {"quantity": "largest rise", "definition": "Each method's own largest rise from one state to a later one, between the reactants and the products, among the states that it calculated. In r²SCAN+rVV10 it's from the path's end to the products apart.", "eV": {"r²SCAN+rVV10": 0.07, "HSE06-D3(BJ)": 0.14, "rev-vdW-DF2": 0.08, "RPBE": 0.07}, "agreement": "The slab's 3 methods with dispersion span 0.07 eV.", "zero_point_term_to_add_eV": {"r²SCAN+rVV10": -0.04}}, {"quantity": "adsorption energy", "definition": "The energy of the path's start less that of the reactants apart. It's negative where the gas binds, before it reacts. That state is only where the aimed path led, and no other place was searched.", "eV": {"r²SCAN+rVV10": -0.05, "HSE06-D3(BJ)": 0.06, "rev-vdW-DF2": -0.07, "RPBE": 0.07}, "agreement": "The slab's 3 methods with dispersion disagree on the sign, and span 0.13 eV. RPBE, without dispersion, has the opposite sign to r²SCAN+rVV10.", "zero_point_term_to_add_eV": {"r²SCAN+rVV10": 0.01}}, {"quantity": "reaction energy", "definition": "The energy of the products apart less that of the reactants apart. It's negative where the step releases energy. The surface after was relaxed from this path's end, and may not be in its lowest form.", "eV": {"r²SCAN+rVV10": -0.52, "HSE06-D3(BJ)": -0.32, "rev-vdW-DF2": -0.56, "RPBE": -0.49}, "agreement": "The slab's 3 methods with dispersion agree on the sign, and span 0.24 eV, or 46% of r²SCAN+rVV10's value. RPBE, without dispersion, has the same sign as r²SCAN+rVV10.", "zero_point_term_to_add_eV": {"r²SCAN+rVV10": -0.11}}, {"quantity": "reaction energy before anything leaves", "definition": "The energy of the path's end less that of the reactants apart.", "eV": {"r²SCAN+rVV10": -0.59, "HSE06-D3(BJ)": -0.41, "rev-vdW-DF2": -0.65, "RPBE": -0.48}, "agreement": "The slab's 3 methods with dispersion agree on the sign, and span 0.24 eV, or 41% of r²SCAN+rVV10's value. RPBE, without dispersion, has the same sign as r²SCAN+rVV10.", "zero_point_term_to_add_eV": {"r²SCAN+rVV10": -0.06}}, {"quantity": "desorption energy of what leaves", "definition": "The energy of the products apart less that of the path's end. It includes the surface's relaxation afterwards, and no barrier to it was searched for.", "eV": {"r²SCAN+rVV10": 0.07, "HSE06-D3(BJ)": 0.09, "rev-vdW-DF2": 0.08, "RPBE": -0.02}, "agreement": "The slab's 3 methods with dispersion agree on the sign, and span 0.02 eV.", "zero_point_term_to_add_eV": {"r²SCAN+rVV10": -0.04}}], "rate_constants": {"about": "log₁₀ of rates in s⁻¹ over one saddle at one site, by harmonic transition-state theory. Each takes its method's energies, and r²SCAN+rVV10's quantum vibrations of the atoms that the zero-point terms cover, with those under 50 cm⁻¹ raised to that. The spread is that of the methods with dispersion. It isn't the whole error, since tunnelling, other paths, anharmonic motion and the other atoms' entropy are left out. None is given where a barrier is too low for the theory, or from a molecule that the method binds by under 3kT. They haven't been checked against measurements, and aren't rates of growth or etching.", "tables": [{"of": "From the gas over the saddle. It's for a free site and an ideal gas at 1 Torr, and holds while adsorbed molecules mostly desorb again. None is given where they would mostly fill the site.", "rates": [{"celsius": 100, "log10_per_second": {"r²SCAN+rVV10": null, "HSE06-D3(BJ)": 4.7, "rev-vdW-DF2": null, "RPBE": 5.7}}, {"celsius": 200, "log10_per_second": {"r²SCAN+rVV10": null, "HSE06-D3(BJ)": 4.9, "rev-vdW-DF2": null, "RPBE": 5.7}}, {"celsius": 300, "log10_per_second": {"r²SCAN+rVV10": null, "HSE06-D3(BJ)": 5.0, "rev-vdW-DF2": null, "RPBE": 5.7}}, {"celsius": 400, "log10_per_second": {"r²SCAN+rVV10": null, "HSE06-D3(BJ)": 5.1, "rev-vdW-DF2": null, "RPBE": null}}]}]}, "notes": ["A separate search over sites and conformers found no product of this equation alone that lies more than 0.05 eV below this path's.", "HSE06-D3(BJ)'s exact exchange is on VASP's coarser grid (PRECFOCK = Fast). "], "states": {"about": "All of these are r²SCAN+rVV10's, unless a key names another method. An atom's number is its place in the cell, and a bonded neighbour is any atom within about 1.3 times the sum of the covalent radii, which at a saddle can be a mere contact. Energies count from the surface before the step, with any arriving gas far away. An imaginary wavenumber is from DFT's curvature along a direction that the optimiser's model gave, so its size is roughly a lower limit. Stiff vibrations are the harmonic ones above 1300 cm⁻¹, of the atoms around the reacting bonds alone. An atom's moment is that within its Voronoi cell. A slab's gap and edges are those of the whole thin slab at its k-points, surface states and underside included, so they aren't the material's own. Where a molecule has no bound empty level, its LUMO is a state of its box. The dipole is the whole cell's, and is positive where its positive end is on top. Bader's charges are from VASP's smooth valence density, in basins that critic2 found, and in tests lay up to 0.23 e from those of our DFT code (about 6% of Si's, and 10% of H's). ", "in_order": [{"state": "the surface before the step", "is": "a minimum", "lengths_Å": {"C152–H156": 1.1}, "bonded_neighbours_Å": {"C152": "H155 1.09, H154 1.09, H156 1.10, C153 1.54", "H156": "C152 1.10"}, "bader_charges_e": {"C152": 0.03, "H156": -0.02}, "gap_eV": {"r²SCAN+rVV10": 4.18, "HSE06-D3(BJ)": 4.92}, "band_edges_from_the_vacuum_eV": {"r²SCAN+rVV10": {"highest_filled": -5.56, "lowest_empty": -1.38}, "HSE06-D3(BJ)": {"highest_filled": -6.21, "lowest_empty": -1.29}}, "dipole_e_Å": -0.15}, {"state": "the arriving gas", "is": "an atom of H", "bonded_neighbours_Å": {"H159": "none"}, "bader_charges_e": {"H159": 0.0}, "moments_muB": {"molecule": 1.0, "H159": 1.0}}, {"state": "the path's start", "is": "a minimum", "energy_eV": -0.05, "lengths_Å": {"H159–H156": 1.5, "C152–H156": 1.12}, "bonded_neighbours_Å": {"C152": "H155 1.09, H154 1.09, H156 1.12, C153 1.53", "H156": "C152 1.12", "H159": "none"}, "bader_charges_e": {"C152": 0.03, "H156": 0.0, "H159": -0.04}, "moments_muB": {"cell": 1.0, "H159": 0.84}, "gap_eV": {"r²SCAN+rVV10": 2.69, "HSE06-D3(BJ)": 3.7}, "dipole_e_Å": -0.21}, {"state": "the saddle", "is": "a saddle", "energy_eV": -0.02, "lengths_Å": {"H159–H156": 1.04, "C152–H156": 1.25}, "angles_deg": {"C152–H156–H159": 177}, "imaginary_wavenumber_per_cm": 866, "stiff_vibrations_per_cm": [1327, 1338, 1431, 1442, 2958, 3020, 3048, 3117], "bonded_neighbours_Å": {"C152": "H155 1.09, H154 1.09, H156 1.25, C153 1.50", "H156": "C152 1.25", "H159": "none"}, "bader_charges_e": {"C152": -0.06, "H156": 0.06, "H159": -0.11}, "moments_muB": {"cell": 1.0, "H159": 0.58, "C152": 0.25}, "gap_eV": {"r²SCAN+rVV10": 2.25, "HSE06-D3(BJ)": 2.97}, "dipole_e_Å": -0.33}, {"state": "the path's end", "is": "a minimum", "energy_eV": -0.59, "lengths_Å": {"H159–H156": 0.75, "C152–H156": 2.97}, "stiff_vibrations_per_cm": [1409, 1455, 2922, 3042, 3131, 3224, 4325], "bonded_neighbours_Å": {"C152": "H155 1.08, H154 1.08, C153 1.47", "H156": "H159 0.75", "H159": "H156 0.75"}, "bader_charges_e": {"C152": -0.1, "H156": 0.02, "H159": -0.03}, "moments_muB": {"cell": 1.0, "C152": 0.6}, "gap_eV": {"r²SCAN+rVV10": 2.36, "HSE06-D3(BJ)": 3.01}, "dipole_e_Å": -0.23}, {"state": "the surface after the step", "is": "a minimum", "stiff_vibrations_per_cm": [1409, 1456, 2919, 3035, 3132, 3226], "bonded_neighbours_Å": {"C152": "H154 1.08, H155 1.08, C153 1.47"}, "bader_charges_e": {"C152": -0.11}, "moments_muB": {"cell": 1.0, "C152": 0.61}, "gap_eV": {"r²SCAN+rVV10": 2.41, "HSE06-D3(BJ)": 3.06}, "band_edges_from_the_vacuum_eV": {"r²SCAN+rVV10": {"highest_filled": -4.02, "lowest_empty": -1.6}, "HSE06-D3(BJ)": {"highest_filled": -4.47, "lowest_empty": -1.4}}, "dipole_e_Å": -0.21}, {"state": "the leaving gas", "is": "a molecule of H₂", "lengths_Å": {"H159–H156": 0.74}, "stiff_vibrations_per_cm": [4387], "bonded_neighbours_Å": {"H156": "H159 0.74", "H159": "H156 0.74"}, "bader_charges_e": {"H156": 0.0, "H159": 0.0}, "homo_lumo_gap_eV": {"r²SCAN+rVV10": 10.86, "HSE06-D3(BJ)": 11.46}}]}, "structures": {"about": "Positions in Å of the reacting groups and the atoms that hold them, with the vacuum along +z. The slab is periodic in its plane, so two bonded atoms may be printed a cell apart. The minima and saddles are r²SCAN+rVV10's.", "the path's start": "C152 1.16 4.57 21.79; C153 0.59 5.44 20.66; H154 1.65 3.65 21.45; H155 1.86 5.10 22.43; H156 0.33 4.20 22.46; H159 -0.87 3.66 23.16", "the saddle": "C152 1.20 4.60 21.76; C153 0.61 5.45 20.67; H154 1.60 3.63 21.47; H155 1.90 5.11 22.43; H156 0.29 4.25 22.54; H159 -0.51 3.95 23.14", "the path's end": "C152 1.32 4.55 21.62; C153 0.64 5.42 20.66; H154 1.25 3.47 21.57; H155 1.90 4.97 22.44; H156 -1.56 3.83 21.80; H159 -2.30 3.73 21.77"}, "run_times": ["search for the lowest product with the learned potential PET-MAD and D3(BJ), 2 runs (159 to 166 atoms): 921 to 1,016 s each on 16 vCPUs (AMD EPYC).", "first guesses at the step's saddles with the learned potential PET-MAD and D3(BJ) (166 atoms): 902 s on 16 vCPUs (AMD EPYC).", "relaxations with a learned potential, and not DFT (158 atoms): 67 s on one shared H100.", "checks of the proposed structures with the learned potential PET-MAD and D3(BJ) (166 atoms): 46 s on 8 vCPUs (AMD EPYC).", "r²SCAN+rVV10 relaxation in VASP, with the learned potential PET-MAD choosing the steps, 11 runs (144 to 158 atoms): 258 to 6,014 s each on 32 vCPUs (AMD EPYC, Intel Xeon).", "r²SCAN+rVV10 single point in VASP, after a rough start in RPBE, 14 runs (144 to 159 atoms): 190 to 985 s each on 32 vCPUs (AMD EPYC, Intel Xeon).", "r²SCAN+rVV10 relaxation of a molecule in VASP, with the learned potential PET-MAD choosing the steps, 4 runs (1 to 22 atoms): 74 to 2,821 s each on 8 vCPUs (AMD EPYC, Intel Xeon).", "r²SCAN+rVV10 single point of a molecule in VASP, after a rough start in RPBE, 3 runs (1 to 22 atoms): 85 to 206 s each on 8 vCPUs (AMD EPYC, Intel Xeon).", "r²SCAN+rVV10 search for saddles and their ends in VASP, with the learned potential PET-MAD choosing the steps (159 atoms): 6,566 s on 32 vCPUs (AMD EPYC).", "rev-vdW-DF2 single point of a molecule in VASP, after a rough start in RPBE, 2 runs (1 to 2 atoms): 32 to 63 s each on 8 vCPUs (Intel Xeon).", "RPBE single point of a molecule in VASP, after a rough start in RPBE, 2 runs (1 to 2 atoms): 15 to 33 s each on 8 vCPUs (Intel Xeon).", "HSE06-D3(BJ) single point of a molecule in VASP, after a rough start in RPBE, 2 runs (1 to 2 atoms): 19 to 40 s each on 8 vCPUs (Intel Xeon).", "rev-vdW-DF2 single point in VASP, after a rough start in RPBE, 5 runs (157 to 159 atoms): 208 to 543 s each on 16 vCPUs (AMD EPYC, Intel Xeon).", "RPBE single point in VASP, after a rough start in RPBE, 5 runs (157 to 159 atoms): 130 to 477 s each on 16 vCPUs (AMD EPYC, Intel Xeon).", "HSE06-D3(BJ) single point in VASP, after a rough start in RPBE, 5 runs (157 to 159 atoms): 430 to 1,287 s each on 32 vCPUs (AMD EPYC, Intel Xeon).", "r²SCAN+rVV10 force constants by finite differences in VASP, 5 runs (157 to 159 atoms): 3,322 to 7,092 s each on 32 vCPUs (AMD EPYC, Intel Xeon).", "r²SCAN+rVV10 force constants by finite differences in VASP, 2 runs (1 to 2 atoms): 238 to 332 s each on 8 vCPUs (AMD EPYC, Intel Xeon)."]}